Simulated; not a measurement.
{"formula": "Ni5Pd4", "space_group": "I4/mmm", "property": "electric field gradients and quadrupole couplings", "method": {"name": "r²SCAN", "program": "our DFT code", "known_error": "In our tests on 74 crystals, none a known magnet or with a U, 83 quadrupole couplings lay typically 10% from the measured ones, but small ones can be far off, and in four salts with nearly degenerate d orbitals Fe's Mössbauer splittings were mostly 1.6 to 3 times too large."}, "notes": ["The gradients are for atoms at rest. Vzz is the tensor's principal value of largest size. A coupling is the size of eQVzz/h, for the isotope's tabulated quadrupole moment Q (Stone, IAEA, INDC(NDS)-0833, 2021). A site's number counts its element's sites in the structure's order.", "The gradient at Pd is what is left of large parts that cancel. In our repeats of gradients over 0.3 × 10²¹ V/m² that passed our other checks, our DFT code's and VASP's sizes differed by over a quarter at 3 of 36 sites of Pd and 12 of 55 of Pt.", "The gradients are those of the magnetic state, whose order, uneven filling of the orbitals or slight distortion can give a site a gradient or an asymmetry that the structure's symmetry forbids. Where it makes a site's atoms differ, the largest is given. An NQR line leaves out the hyperfine field of that order, which would split it.", "The remaining notes are on the crystal's structure and ground state.", "r²SCAN can give a metal moments that are too large, or that the real one lacks, and can choose the wrong order."], "caution": "Some of these results are doubtful; see the notes after them.", "structure": {"cell": {"a": 7.818, "c": 3.725}, "sites": [["Ni", "2a", 0, 0, 0], ["Ni", "8h", 0.3399, 0.3399, 0], ["Pd", "8i", 0.3204, 0, 0]], "relaxed_in": "r²SCAN", "starting_structure": "a calculated one from the Alexandria database"}, "values": {"sites": {"Ni1": {"Vzz_1e21_V_per_m2": -0.63, "asymmetry": 0.0, "Vzz_axis": "along c", "isotope": "61Ni", "quadrupole_coupling_size_MHz": 2.48, "highest_NQR_line_MHz": 1.24}, "Ni2": {"Vzz_1e21_V_per_m2": 2.16, "asymmetry": 0.49, "Vzz_axis": "at right angles to c", "isotope": "61Ni", "quadrupole_coupling_size_MHz": 8.46, "highest_NQR_line_MHz": 4.39}, "Pd": {"Vzz_1e21_V_per_m2": 0.1, "asymmetry": 0.99, "isotope": "105Pd", "quadrupole_coupling_size_MHz": 1.62, "highest_NQR_line_MHz": 0.429}}}, "ground_state": {"method": "r²SCAN", "program": "our DFT code", "energy_above_hull_meV_per_atom": 31, "magnetic_order": "ferromagnetic"}, "notes_on_the_results": {"notes": ["At Ni1, a coarser mesh of k-points changes the gradient by 14%.", "By Löwdin's projections, Ni1's d orbitals hold 8.73 electrons, and dxy + dx²−y² − (dxz + dyz)/2 − dz² is −0.08, with z along the axis of Vzz; Ni2's d orbitals hold 8.75 electrons, and dxy + dx²−y² − (dxz + dyz)/2 − dz² is +0.09, with z along the axis of Vzz. These counts move charge from anions to cations, so they compare only between sites with like neighbours, and to about 0.03 electron. A positive imbalance makes Vzz more positive, but uneven p orbitals, which aren't counted, often outweigh it.", "The gradient at Ni1 and Ni2 is less sure than the known error says. In our repeats of gradients over 0.3 × 10²¹ V/m² that passed our other checks, our DFT code's and VASP's sizes differed by over a quarter at 17 of 48 sites of Ni and 12 of 44 of Ir, against 4% of all others.", "At Pd, a coarser mesh of k-points may change the gradient by up to a quarter, or by 0.04 × 10²¹ V/m² where it is small.", "Where the asymmetry is near 1, Vzz's sign and axis say little."]}, "run_times": {"this_property": ["Our DFT code, r²SCAN single point with electric field gradients, 2 runs (9 atoms, spin-polarised): 30 s (1,536 k-points) and 82 s (3,993 k-points) on 16 vCPUs (AMD EPYC).", "Our DFT code, r²SCAN single point (9 atoms, 1,029 k-points, spin-polarised): 24 s on 16 vCPUs (AMD EPYC).", "Together these used 36 vCPU-minutes."]}}